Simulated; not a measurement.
{"material": "amorphous Ge₄₁Sb₂₅Se₃₄", "family": "selector and phase-change alloys", "design": {"base": "Ge", "second": "Se", "second_percent": 34, "third": "Sb", "third_percent": 25, "fourth": null, "fourth_percent": 0}, "nominal_atomic_percent": {"Ge": 41.0, "Sb": 25.0, "Se": 34.0}, "method": "One cell of this glass, which learned potentials quenched from the melt and DFT then relaxed. One cell's values scatter about the glass's. The melts were cooled under a load, which was chosen to bring six trial glasses near their measured densities. So fast a quench leaves more disorder than a real glass has, and the composition may really crystallise or unmix. VASP then calculated the cells in r²SCAN+rVV10 at one k-point, without spin. A cell counts as relaxed if no force is over 0.15 eV/Å. A learned potential proposes how the ions follow a strain or a field, and directions in which it slides are pinned. That can leave one cell's modulus a fifth too high. The moduli are Voigt's averages, an upper bound. Neighbours are counted within 0.4 Å of the sum of their covalent radii but not across four-membered rings, and their means are over the atoms. The mean bond length averages each kind of bond's median. The formation energy is from the elements' crystals and molecules, whose runs had their own cutoff and k-meshes, with no correction. The electrons' responses are plain r²SCAN's. The spectrum is of independent electrons on a finer mesh, with the empty bands raised by HSE06's shift. Tauc's line is fitted where α is 100,000 to 400,000 per cm. The index is at 1550 nm, from that spectrum alone. The index leaves out the defects' absorption, below the Tauc gap or under 0.25 eV in r²SCAN. A nearly gapless cell's index can be a fifth from the others'.", "check_against_measurements": {"summary": "Against measurements on chalcogenide films and glasses, this method's mean error, and its root-mean-square error in a change, were: density 3% low and 4% (32 cases, and 1 with no value); Young's modulus 14% low and 20% (32 cases); index 7% high and 11% (18 cases); dielectric constant κ 4% high and 24% (8 cases, and 2 with no value); Tauc gap 22% low and 29% (27 cases). Over amorphous materials of all sorts, they were 1% high and 2% for 50 bond lengths, and 1% high and 13% for 53 coordination numbers. Between like materials the Tauc gap did no better than predicting no change. There were too few cases to judge dielectric constant κ. No formation energy or thermal conductivity was compared.", "properties": {"density": {"bar": "met", "least_change_taken_as_resolved": "10%"}, "Young's modulus": {"bar": "missed, with an error in a change of 20%, against a bar of 13% and 44% for predicting no change", "least_change_taken_as_resolved": "22%"}, "refractive index": {"bar": "missed, with an error in a change of 11%, against a bar of 3.5% and 22% for predicting no change", "least_change_taken_as_resolved": "13%"}, "mean bond length": {"bar": "missed, with an error in a change of 2.7% among films, against a bar of 2% and 22% for predicting no change", "least_change_taken_as_resolved": "4%"}, "mean coordination number": {"bar": "missed, with an error in a change of 13% (15% among films), against a bar of 10% and 69% for predicting no change", "least_change_taken_as_resolved": "17%"}}, "failed": {"Tauc gap, between like materials": "an error in a change of 29%, against a bar of 9% and 24% for predicting no change"}}, "atoms_in_the_cell": {"Ge": 42, "Sb": 26, "Se": 35}, "density_g_per_cm3": 5.173, "youngs_modulus_gpa": 34.884, "mean_coordination": 3.107, "mean_bond_length_angstrom": 2.578, "formation_energy_ev_per_atom": -0.016, "bulk_modulus_gpa": 23.611, "shear_modulus_gpa": 13.912, "failures": [], "structure_from_the_learned_potential": {"cubic_cell_side_angstrom": 14.17, "positions_angstrom": {"Ge": [[10.991, 13.93, 5.899], [12.871, 12.663, 10.705], [3.836, 11.527, 5.11], [4.215, 2.24, 12.22], [4.336, 5.935, 4.204], [12.559, 0.777, 7.598], [13.343, 0.152, 12.473], [8.352, 2.527, 10.493], [7.239, 4.323, 6.991], [10.315, 10.78, 8.412], [7.296, 5.955, 10.456], [3.583, 8.853, 7.915], [10.496, 7.881, 10.667], [13.081, 1.705, 2.581], [8.119, 9.873, 8.952], [5.429, 13.077, 11.533], [7.046, 11.175, 0.531], [11.755, 8.836, 8.738], [0.94, 0.92, 1.291], [0.594, 7.774, 5.216], [4.153, 11.077, 8.693], [9.089, 11.76, 12.135], [5.887, 5.621, 12.451], [5.072, 5.565, 6.681], [10.883, 9.892, 0.661], [5.114, 4.168, 1.237], [7.803, 1.912, 6.697], [9.141, 6.015, 7.656], [7.357, 11.477, 6.035], [2.004, 2.318, 13.615], [11.344, 8.152, 12.95], [0.861, 6.382, 7.271], [11.045, 1.601, 1.173], [7.58, 7.975, 7.53], [9.862, 11.743, 6.175], [5.179, 2.764, 4.4], [2.924, 3.839, 4.103], [4.313, 9.173, 5.57], [12.968, 7.684, 3.488], [3.819, 9.387, 11.708], [0.036, 9.044, 0.251], [0.162, 1.769, 6.196]], "Sb": [[2.588, 0.068, 3.199], [9.431, 1.455, 4.633], [12.6, 13.534, 3.798], [5.985, 12.891, 4.181], [13.351, 3.617, 4.474], [2.643, 4.421, 6.717], [6.636, 12.033, 8.635], [0.004, 9.962, 8.831], [6.577, 5.93, 2.644], [9.911, 5.276, 10.204], [3.178, 5.933, 0.217], [11.426, 7.178, 6.648], [0.77, 13.557, 5.321], [1.863, 11.393, 3.25], [11.238, 1.739, 12.728], [12.614, 4.298, 12.418], [7.281, 13.861, 0.686], [2.808, 8.046, 3.689], [3.363, 11.47, 0.825], [5.409, 7.149, 8.771], [11.478, 5.098, 1.272], [14.056, 3.343, 10.109], [1.677, 7.715, 9.428], [12.327, 10.254, 3.042], [6.97, 8.939, 5.121], [9.911, 13.429, 1.849]], "Se": [[11.0, 6.326, 3.521], [8.639, 0.914, 8.653], [7.326, 3.996, 4.343], [0.212, 9.938, 6.021], [10.482, 12.609, 10.097], [0.074, 6.953, 1.656], [5.153, 1.942, 2.154], [10.994, 3.281, 5.626], [8.549, 9.388, 1.032], [5.923, 10.785, 12.552], [3.159, 12.597, 7.146], [5.429, 10.502, 2.179], [11.867, 2.12, 9.446], [1.097, 1.289, 11.499], [3.571, 5.443, 11.871], [4.344, 0.057, 13.4], [13.44, 10.562, 11.488], [13.893, 13.18, 8.594], [5.612, 7.235, 0.038], [8.292, 8.8, 11.071], [10.33, 9.89, 4.696], [10.98, 12.155, 13.885], [1.996, 2.161, 7.719], [13.617, 7.544, 12.538], [12.967, 5.314, 7.791], [2.981, 11.551, 10.723], [9.903, 6.464, 13.915], [7.949, 14.018, 12.331], [9.52, 3.378, 1.59], [2.568, 9.158, 13.949], [0.648, 4.251, 13.951], [6.306, 3.415, 13.417], [5.651, 0.918, 5.977], [6.415, 3.745, 9.594], [0.167, 13.124, 0.138]]}}, "structure_relaxed_by_dft": {"cubic_cell_side_angstrom": 14.232, "positions_angstrom": {"Ge": [[11.108, 13.943, 5.954], [12.952, 12.682, 10.793], [3.929, 11.7, 5.164], [4.261, 2.206, 12.18], [4.258, 6.041, 4.175], [12.622, 0.747, 7.687], [13.392, 0.163, 12.531], [8.267, 2.558, 10.492], [7.295, 4.434, 6.794], [10.347, 10.784, 8.578], [7.41, 5.836, 10.304], [3.584, 8.906, 7.913], [10.507, 7.694, 10.784], [13.085, 1.706, 2.615], [8.143, 9.866, 9.088], [5.359, 13.139, 11.566], [7.105, 11.113, 0.471], [11.77, 8.805, 8.879], [0.94, 1.088, 1.287], [0.648, 7.945, 5.279], [4.159, 11.138, 8.753], [9.189, 11.762, 12.219], [5.991, 5.667, 12.356], [5.06, 5.631, 6.669], [10.936, 9.884, 0.639], [5.158, 4.155, 1.097], [7.82, 1.989, 6.708], [9.19, 6.061, 7.643], [7.403, 11.578, 6.194], [2.079, 2.426, 13.637], [11.391, 8.152, 13.049], [0.824, 6.399, 7.216], [11.071, 1.567, 1.151], [7.627, 8.038, 7.542], [9.941, 11.755, 6.306], [5.187, 2.806, 4.304], [2.887, 3.864, 4.004], [4.291, 9.32, 5.592], [13.077, 7.655, 3.589], [3.812, 9.406, 11.781], [0.073, 8.937, 0.459], [0.118, 1.835, 6.308]], "Sb": [[2.602, 0.237, 3.221], [9.513, 1.398, 4.699], [12.738, 13.543, 3.825], [6.124, 13.063, 4.315], [13.28, 3.658, 4.548], [2.62, 4.456, 6.635], [6.672, 12.054, 8.803], [14.199, 9.943, 8.934], [6.513, 6.02, 2.523], [10.059, 5.007, 10.26], [3.14, 5.848, 0.112], [11.401, 7.408, 6.628], [0.838, 13.739, 5.378], [1.957, 11.606, 3.277], [11.122, 1.532, 12.731], [12.065, 4.2, 12.377], [7.288, 13.811, 0.636], [2.809, 8.229, 3.658], [3.448, 11.537, 0.829], [5.424, 7.232, 8.805], [11.695, 5.059, 1.246], [13.978, 3.513, 10.34], [1.664, 7.701, 9.387], [12.351, 10.204, 3.016], [6.956, 9.076, 5.19], [9.898, 13.475, 1.87]], "Se": [[11.251, 6.136, 3.639], [8.734, 0.959, 8.597], [7.32, 4.034, 4.227], [0.239, 10.083, 6.153], [10.56, 12.707, 10.179], [0.283, 6.855, 1.86], [5.261, 1.948, 2.061], [10.943, 3.302, 5.727], [8.609, 9.366, 1.04], [5.945, 10.809, 12.527], [3.277, 12.77, 7.226], [5.475, 10.497, 2.13], [11.92, 2.113, 9.517], [1.004, 1.407, 11.539], [3.648, 5.437, 11.847], [4.3, 0.053, 13.444], [13.487, 10.588, 11.628], [13.926, 13.152, 8.637], [5.848, 7.233, 14.128], [8.305, 8.649, 11.159], [10.344, 9.918, 4.753], [11.03, 12.209, 14.015], [1.859, 2.371, 7.941], [13.665, 7.519, 12.781], [12.968, 5.365, 7.691], [3.005, 11.623, 10.821], [9.987, 6.56, 0.021], [7.969, 13.951, 12.364], [9.655, 3.423, 1.63], [2.578, 9.248, 14.04], [0.888, 4.443, 13.827], [6.345, 3.403, 13.341], [5.635, 0.973, 5.947], [6.401, 3.696, 9.5], [0.176, 13.293, 0.19]]}}, "run_times": ["melt and quench on a learned NEP in LAMMPS, and an anneal on PET-MAD-S 1.6, 6 runs (97 to 103 atoms): 1,240 to 1,433 s each on 4 vCPUs (AMD EPYC).", "r²SCAN+rVV10 relaxation in VASP, 6 runs (97 to 103 atoms): 465 to 1,070 s each on 16 vCPUs (AMD EPYC, Intel Xeon).", "r²SCAN response to a field in VASP, 3 runs (97 to 103 atoms): 1,191 to 3,848 s each on 16 vCPUs (Intel Xeon).", "r²SCAN+rVV10 force constants in VASP, 3 runs (97 to 103 atoms): 373 to 475 s each on 16 vCPUs (AMD EPYC, Intel Xeon).", "r²SCAN+rVV10 elastic constants in VASP, 6 runs (97 to 103 atoms): 737 to 1,288 s each on 16 vCPUs (AMD EPYC, Intel Xeon).", "HSE06 levels in VASP, 4 runs (97 to 103 atoms): 100 to 215 s each on 16 vCPUs (AMD EPYC, Intel Xeon).", "r²SCAN optical spectrum in VASP, 4 runs (97 to 103 atoms): 411 to 684 s each on 16 vCPUs (AMD EPYC).", "r²SCAN response to a field in VASP, with no result: 63 s on 16 vCPUs (AMD EPYC)."]}